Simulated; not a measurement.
{"formula": "Au6Bi5", "space_group": "Cmmm", "property": "electric field gradients and quadrupole couplings", "method": {"name": "r²SCAN", "program": "dft", "known_error": "In our tests on 74 crystals, 83 quadrupole couplings of various elements lay typically 10% from the measured ones, and within 25% four times in five, though small ones can be far off."}, "notes": ["Spin–orbit coupling is left out, which can move the gradients at and beside Au and Bi. In our tests it moved some heavy elements' by next to nothing, and Bi's in Bi₂Se₃ by over half."], "caution": "Some of these results are doubtful; see the notes after them.", "values": {"sites": null}, "structure": {"cell": {"a": 4.23, "b": 30.597, "c": 4.102}, "sites": [["Au", "4i", 0, 0.0435, 0], ["Au", "4i", 0, 0.3965, 0], ["Au", "4j", 0, 0.217, 0.5], ["Bi", "2c", 0.5, 0, 0.5], ["Bi", "4i", 0, 0.3018, 0], ["Bi", "4j", 0, 0.1193, 0.5]], "relaxed_in": "r²SCAN", "starting_structure": "a calculated one from the Alexandria database"}, "ground_state": {"method": "r²SCAN", "program": "dft", "energy_above_hull_meV_per_atom": 52, "magnetic_order": "none"}, "notes_on_the_results": {"notes": ["The gradients are for atoms at rest. Vzz is the tensor's principal value of largest size, in 10²¹ V/m², and η its asymmetry. C_Q is the size of eQVzz/h, for ²⁰⁹Bi, which has spin 9/2 and Q = −422 mb (arXiv:2503.19488). A site's number counts its element's sites in the structure's order. None is given as a value, since a gradient at Bi didn't settle.", "The gradient at Bi1 didn't settle, since its Vzz of about +6.96 changes by 2.21 on a coarser mesh of k-points.", "At Bi2, Vzz = −8.20 along a and η = 0.20, so ²⁰⁹Bi has C_Q = 83.7 MHz and its highest NQR line at 13.9 MHz. A coarser mesh of k-points changes it by 24%.", "At Bi3, Vzz = −9.74 along a and η = 0.08, so ²⁰⁹Bi has C_Q = 99.4 MHz and its highest NQR line at 16.6 MHz.", "By Löwdin's projections, Bi2's p orbital along the axis of Vzz holds 1.09 electrons, and the two across it 1.07 each on average; Bi3's p orbital along the axis of Vzz holds 1.09 electrons, and the two across it 1.07 each on average. These counts move charge from anions to cations, so they compare only between sites with like neighbours, and to about 0.03 electron. In our tests an imbalance of under 0.2 electron followed the gradient poorly.", "Vzz at other sites: Au1 −16.7 (with η = 0.97, so of unsure sign), Au2 +12.1, Au3 +6.06.", "At another element's site that isn't called unsure, a coarser mesh of k-points may change the gradient by up to a quarter, or by 0.04 × 10²¹ V/m² where it is small."]}, "run_times": {"this_property": ["r²SCAN single point with electric field gradients (11 atoms, 720 k-points, 800 eV cutoff): 80 s on 16 vCPUs (AMD EPYC).", "r²SCAN single point with electric field gradients (11 atoms, 336 k-points, 800 eV cutoff): 1.9 min on 4 vCPUs (AMD EPYC).", "r²SCAN single point (11 atoms, 336 k-points): 67 s on 4 vCPUs (AMD EPYC).", "Together these used 33 vCPU-minutes."]}}